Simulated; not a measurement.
{"material": "amorphous Zr₀.₇Sc₀.₃O₁.₈₅ on 4H-SiC", "family": "amorphous insulators on GaN and silicon carbide", "design": {"channel": "4H-SiC", "host": "Zr", "guest": "Sc", "share": 0.3, "nitrogen": 0}, "what": "one periodic stack of amorphous Zr₀.₇Sc₀.₃O₁.₈₅ and 4H-SiC(0001), with two interfaces", "formula": "Sc10Zr23C120H24O73Si120", "method": "Quenched from the melt with the learned potential PET-MAD, and partly relaxed in r²SCAN with the channel's inner planes held. The barriers use this stack's line-up, HSE06 edges for the channel, and dielectric-dependent PBE0 edges for the vibrating glass. The channel is two mirrored halves, whose backs are capped with hydrogen and face each other across a gap.", "check_against_measurements": {"summary": "Barriers for holes were compared with 18 photoemission values from three groups, mostly of simple oxides on GaN. A change of insulator within one group's values was 0.63 eV off, against 1.03 eV for predicting no change, but among the metal oxides alone it was hardly better than predicting no change. Barriers for electrons failed the same check (1.6 eV off, no better than no change), and oxynitrides, the interface's own dipole and the other properties are unchecked.", "properties": {"barrier for holes": {"bar": "missed, with an error in a change of 0.63 eV, where 0.5 was allowed and predicting no change gives 1.03", "least_change_taken_as_resolved": "0.65 eV"}}, "failed": {"barrier for electrons": "an error in a change of 1.63 eV, against a bar of 0.50 and 1.60 for predicting no change"}}, "known_limit": "Against 12 measured cases on GaN and SiC, ten of this method's conduction edges were within about 0.8 eV, as often high as low. MgO's was about 3 eV too low, and that of an oxide of Al and Ti 1.5 eV too high. So a change in the barrier for electrons between insulators was no better than predicting none.", "caveats": ["By our own rule, a cell is partly crystallised if its cations' strongest Bragg peak is over half a perfect crystal's. Glassy ones have 0.15 to 0.4 of it, and some lie between.", "The hybrid's gaps of these glasses can miss those of real films by about 2 eV either way. Silica's is 9.9 eV against a measured 8.9 (Afanas'ev and Stesmans, 2000), and MgO's barriers on GaN are 2.3 eV for holes and 0.1 for electrons, against a measured 1.2 and 2.8 (Supardan and colleagues, 2019)."], "quench_ps": 13.8, "partly_crystallised": false, "strongest_bragg_peak_of_the_cations": 0.414, "barriers_ev": {"electrons": 0.186, "holes": 2.363}, "r2scan_gap_at_one_k_point_ev": 2.604, "largest_force_left_ev_angstrom": 0.094, "structure_from_learned_potential": {"lattice_angstrom": [[9.228, 5.328, 0.0], [-9.228, 5.328, 0.0], [0.0, 0.0, 43.834]], "sites_fractional": [["Si", 0.0039, 0.5029, 0.6275], ["Si", 0.1702, 0.8364, 0.6247], ["Si", 0.0029, 0.0048, 0.6263], ["Si", 0.1695, 0.3367, 0.624], ["Si", 0.3375, 0.6692, 0.6252], ["Si", 0.3326, 0.1705, 0.6258], ["Si", 0.5017, 0.5016, 0.6242], ["Si", 0.6656, 0.8323, 0.6259], ["Si", 0.5009, 0.0029, 0.623], ["Si", 0.6699, 0.3352, 0.6261], ["Si", 0.8368, 0.6685, 0.6271], ["Si", 0.8309, 0.1644, 0.625], ["C", 0.169, 0.6672, 0.6115], ["C", 0.3341, 0.0046, 0.6108], ["C", 0.1678, 0.1686, 0.6103], ["C", 0.3364, 0.5035, 0.6103], ["C", 0.5014, 0.8345, 0.6103], ["C", 0.5022, 0.3344, 0.6114], ["C", 0.6699, 0.6683, 0.6117], ["C", 0.8332, 0.999, 0.6117], ["C", 0.6687, 0.1698, 0.6102], ["C", 0.8369, 0.5023, 0.6122], ["C", 0.0014, 0.836, 0.6121], ["C", 0.9991, 0.3341, 0.6118], ["Si", 0.1667, 0.6662, 0.5681], ["Si", 0.3331, 0.0011, 0.5677], ["Si", 0.1668, 0.1666, 0.5677], ["Si", 0.3339, 0.5008, 0.5675], ["Si", 0.5001, 0.8331, 0.5675], ["Si", 0.5003, 0.3332, 0.568], ["Si", 0.6676, 0.6671, 0.5681], ["Si", 0.8333, 0.9997, 0.5681], ["Si", 0.6673, 0.1677, 0.5675], ["Si", 0.8341, 0.5005, 0.5685], ["Si", 0.9999, 0.8337, 0.5684], ["Si", 0.9994, 0.3335, 0.5682], ["C", 0.1667, 0.5, 0.5535], ["C", 0.3333, 0.8333, 0.5535], ["C", 0.1667, 1.0, 0.5535], ["C", 0.3333, 0.3333, 0.5535], ["C", 0.5, 0.6667, 0.5535], ["C", 0.5, 0.1667, 0.5535], ["C", 0.6667, 0.5, 0.5535], ["C", 0.8333, 0.8333, 0.5535], ["C", 0.6667, 1.0, 0.5535], ["C", 0.8333, 0.3333, 0.5535], ["C", 0.0, 0.6667, 0.5535], ["C", 0.0, 0.1667, 0.5535], ["Si", 0.1667, 0.5, 0.5103], ["Si", 0.3333, 0.8333, 0.5103], ["Si", 0.1667, 1.0, 0.5103], ["Si", 0.3333, 0.3333, 0.5103], ["Si", 0.5, 0.6667, 0.5103], ["Si", 0.5, 0.1667, 0.5103], ["Si", 0.6667, 0.5, 0.5103], ["Si", 0.8333, 0.8333, 0.5103], ["Si", 0.6667, 1.0, 0.5103], ["Si", 0.8333, 0.3333, 0.5103], ["Si", 0.0, 0.6667, 0.5103], ["Si", 0.0, 0.1667, 0.5103], ["C", 0.1667, 0.6667, 0.4959], ["C", 0.3333, 0.0, 0.4959], ["C", 0.1667, 0.1667, 0.4959], ["C", 0.3333, 0.5, 0.4959], ["C", 0.5, 0.8333, 0.4959], ["C", 0.5, 0.3333, 0.4959], ["C", 0.6667, 0.6667, 0.4959], ["C", 0.8333, 0.0, 0.4959], ["C", 0.6667, 0.1667, 0.4959], ["C", 0.8333, 0.5, 0.4959], ["C", 0.0, 0.8333, 0.4959], ["C", 0.0, 0.3333, 0.4959], ["Si", 0.1667, 0.6667, 0.4528], ["Si", 0.3333, 0.0, 0.4528], ["Si", 0.1667, 0.1667, 0.4528], ["Si", 0.3333, 0.5, 0.4528], ["Si", 0.5, 0.8333, 0.4528], ["Si", 0.5, 0.3333, 0.4528], ["Si", 0.6667, 0.6667, 0.4528], ["Si", 0.8333, 0.0, 0.4528], ["Si", 0.6667, 0.1667, 0.4528], ["Si", 0.8333, 0.5, 0.4528], ["Si", 0.0, 0.8333, 0.4528], ["Si", 0.0, 0.3333, 0.4528], ["C", 1.0, 0.5, 0.4386], ["C", 0.1667, 0.8333, 0.4386], ["C", 0.0, 0.0, 0.4386], ["C", 0.1667, 0.3333, 0.4386], ["C", 0.3333, 0.6667, 0.4386], ["C", 0.3333, 0.1667, 0.4386], ["C", 0.5, 0.5, 0.4386], ["C", 0.6667, 0.8333, 0.4386], ["C", 0.5, 1.0, 0.4386], ["C", 0.6667, 0.3333, 0.4386], ["C", 0.8333, 0.6667, 0.4386], ["C", 0.8333, 0.1667, 0.4386], ["Si", 1.0, 0.5, 0.3954], ["Si", 0.1667, 0.8333, 0.3954], ["Si", 0.0, 0.0, 0.3954], ["Si", 0.1667, 0.3333, 0.3954], ["Si", 0.3333, 0.6667, 0.3954], ["Si", 0.3333, 0.1667, 0.3954], ["Si", 0.5, 0.5, 0.3954], ["Si", 0.6667, 0.8333, 0.3954], ["Si", 0.5, 1.0, 0.3954], ["Si", 0.6667, 0.3333, 0.3954], ["Si", 0.8333, 0.6667, 0.3954], ["Si", 0.8333, 0.1667, 0.3954], ["C", 0.1667, 0.6667, 0.381], ["C", 0.3333, 0.0, 0.381], ["C", 0.1667, 0.1667, 0.381], ["C", 0.3333, 0.5, 0.381], ["C", 0.5, 0.8333, 0.381], ["C", 0.5, 0.3333, 0.381], ["C", 0.6667, 0.6667, 0.381], ["C", 0.8333, 0.0, 0.381], ["C", 0.6667, 0.1667, 0.381], ["C", 0.8333, 0.5, 0.381], ["C", 0.0, 0.8333, 0.381], ["C", 0.0, 0.3333, 0.381], ["H", 0.1667, 0.6667, 0.3566], ["H", 0.3333, 0.0, 0.3566], ["H", 0.1667, 0.1667, 0.3566], ["H", 0.3333, 0.5, 0.3566], ["H", 0.5, 0.8333, 0.3566], ["H", 0.5, 0.3333, 0.3566], ["H", 0.6667, 0.6667, 0.3566], ["H", 0.8333, 0.0, 0.3566], ["H", 0.6667, 0.1667, 0.3566], ["H", 0.8333, 0.5, 0.3566], ["H", 0.0, 0.8333, 0.3566], ["H", 0.0, 0.3333, 0.3566], ["Si", 0.9968, 0.5008, 0.9986], ["Si", 0.168, 0.834, 0.9983], ["Si", 0.0002, 0.998, 0.0018], ["Si", 0.1663, 0.3342, 0.999], ["Si", 0.3338, 0.6702, 0.9989], ["Si", 0.3319, 0.1649, 0.0001], ["Si", 0.4995, 0.5018, 0.9978], ["Si", 0.6662, 0.8316, 0.0001], ["Si", 0.5023, 0.002, 0.0016], ["Si", 0.6669, 0.3334, 0.0003], ["Si", 0.8344, 0.6675, 1.0], ["Si", 0.8335, 0.1653, 0.9997], ["C", 0.1659, 0.6666, 0.0132], ["C", 0.3335, 0.9993, 0.0144], ["C", 0.1659, 0.1673, 0.0146], ["C", 0.333, 0.502, 0.013], ["C", 0.5008, 0.8337, 0.0143], ["C", 0.4991, 0.3343, 0.0131], ["C", 0.6667, 0.6658, 0.014], ["C", 0.8328, 0.9989, 0.0143], ["C", 0.6684, 0.1677, 0.0149], ["C", 0.8323, 0.5008, 0.0143], ["C", 0.0016, 0.8322, 0.0144], ["C", 0.9994, 0.3343, 0.0131], ["Si", 0.1665, 0.6666, 0.0567], ["Si", 0.333, 0.9997, 0.0574], ["Si", 0.1667, 0.1671, 0.0574], ["Si", 0.3332, 0.5004, 0.0567], ["Si", 0.5, 0.833, 0.0575], ["Si", 0.4998, 0.3339, 0.0568], ["Si", 0.6665, 0.6661, 0.0571], ["Si", 0.833, 0.9998, 0.0575], ["Si", 0.6672, 0.167, 0.0577], ["Si", 0.8332, 0.5003, 0.0573], ["Si", 0.0005, 0.8328, 0.0574], ["Si", 0.0, 0.3338, 0.0568], ["C", 0.1667, 0.5, 0.0717], ["C", 0.3333, 0.8333, 0.0717], ["C", 0.1667, 1.0, 0.0717], ["C", 0.3333, 0.3333, 0.0717], ["C", 0.5, 0.6667, 0.0717], ["C", 0.5, 0.1667, 0.0717], ["C", 0.6667, 0.5, 0.0717], ["C", 0.8333, 0.8333, 0.0717], ["C", 0.6667, 1.0, 0.0717], ["C", 0.8333, 0.3333, 0.0717], ["C", 0.0, 0.6667, 0.0717], ["C", 0.0, 0.1667, 0.0717], ["Si", 0.1667, 0.5, 0.1149], ["Si", 0.3333, 0.8333, 0.1149], ["Si", 0.1667, 1.0, 0.1149], ["Si", 0.3333, 0.3333, 0.1149], ["Si", 0.5, 0.6667, 0.1149], ["Si", 0.5, 0.1667, 0.1149], ["Si", 0.6667, 0.5, 0.1149], ["Si", 0.8333, 0.8333, 0.1149], ["Si", 0.6667, 1.0, 0.1149], ["Si", 0.8333, 0.3333, 0.1149], ["Si", 0.0, 0.6667, 0.1149], ["Si", 0.0, 0.1667, 0.1149], ["C", 0.1667, 0.6667, 0.1293], ["C", 0.3333, 0.0, 0.1293], ["C", 0.1667, 0.1667, 0.1293], ["C", 0.3333, 0.5, 0.1293], ["C", 0.5, 0.8333, 0.1293], ["C", 0.5, 0.3333, 0.1293], ["C", 0.6667, 0.6667, 0.1293], ["C", 0.8333, 0.0, 0.1293], ["C", 0.6667, 0.1667, 0.1293], ["C", 0.8333, 0.5, 0.1293], ["C", 0.0, 0.8333, 0.1293], ["C", 0.0, 0.3333, 0.1293], ["Si", 0.1667, 0.6667, 0.1723], ["Si", 0.3333, 0.0, 0.1723], ["Si", 0.1667, 0.1667, 0.1723], ["Si", 0.3333, 0.5, 0.1723], ["Si", 0.5, 0.8333, 0.1723], ["Si", 0.5, 0.3333, 0.1723], ["Si", 0.6667, 0.6667, 0.1723], ["Si", 0.8333, 0.0, 0.1723], ["Si", 0.6667, 0.1667, 0.1723], ["Si", 0.8333, 0.5, 0.1723], ["Si", 0.0, 0.8333, 0.1723], ["Si", 0.0, 0.3333, 0.1723], ["C", 1.0, 0.5, 0.1866], ["C", 0.1667, 0.8333, 0.1866], ["C", 0.0, 0.0, 0.1866], ["C", 0.1667, 0.3333, 0.1866], ["C", 0.3333, 0.6667, 0.1866], ["C", 0.3333, 0.1667, 0.1866], ["C", 0.5, 0.5, 0.1866], ["C", 0.6667, 0.8333, 0.1866], ["C", 0.5, 1.0, 0.1866], ["C", 0.6667, 0.3333, 0.1866], ["C", 0.8333, 0.6667, 0.1866], ["C", 0.8333, 0.1667, 0.1866], ["Si", 1.0, 0.5, 0.2298], ["Si", 0.1667, 0.8333, 0.2298], ["Si", 0.0, 0.0, 0.2298], ["Si", 0.1667, 0.3333, 0.2298], ["Si", 0.3333, 0.6667, 0.2298], ["Si", 0.3333, 0.1667, 0.2298], ["Si", 0.5, 0.5, 0.2298], ["Si", 0.6667, 0.8333, 0.2298], ["Si", 0.5, 1.0, 0.2298], ["Si", 0.6667, 0.3333, 0.2298], ["Si", 0.8333, 0.6667, 0.2298], ["Si", 0.8333, 0.1667, 0.2298], ["C", 0.1667, 0.6667, 0.2441], ["C", 0.3333, 0.0, 0.2441], ["C", 0.1667, 0.1667, 0.2441], ["C", 0.3333, 0.5, 0.2441], ["C", 0.5, 0.8333, 0.2441], ["C", 0.5, 0.3333, 0.2441], ["C", 0.6667, 0.6667, 0.2441], ["C", 0.8333, 0.0, 0.2441], ["C", 0.6667, 0.1667, 0.2441], ["C", 0.8333, 0.5, 0.2441], ["C", 0.0, 0.8333, 0.2441], ["C", 0.0, 0.3333, 0.2441], ["H", 0.1667, 0.6667, 0.2686], ["H", 0.3333, 0.0, 0.2686], ["H", 0.1667, 0.1667, 0.2686], ["H", 0.3333, 0.5, 0.2686], ["H", 0.5, 0.8333, 0.2686], ["H", 0.5, 0.3333, 0.2686], ["H", 0.6667, 0.6667, 0.2686], ["H", 0.8333, 0.0, 0.2686], ["H", 0.6667, 0.1667, 0.2686], ["H", 0.8333, 0.5, 0.2686], ["H", 0.0, 0.8333, 0.2686], ["H", 0.0, 0.3333, 0.2686], ["Zr", 0.6842, 0.711, 0.7603], ["O", 0.0153, 0.0274, 0.6635], ["O", 0.9519, 0.1796, 0.8192], ["O", 0.1839, 0.8357, 0.6615], ["O", 0.5071, 0.0479, 0.905], ["Sc", 0.884, 0.3226, 0.6924], ["O", 0.6471, 0.7905, 0.9046], ["O", 0.1785, 0.8378, 0.961], ["O", 0.5951, 0.4882, 0.8625], ["Zr", 0.1437, 0.1897, 0.6916], ["O", 0.0594, 0.6017, 0.9013], ["O", 0.2464, 0.8822, 0.8281], ["O", 0.0313, 0.2819, 0.7136], ["O", 0.5871, 0.0504, 0.8392], ["Zr", 0.4204, 0.5807, 0.8147], ["O", 0.8341, 0.7002, 0.9042], ["O", 0.8258, 0.4351, 0.7224], ["O", 0.3043, 0.3716, 0.8289], ["O", 0.632, 0.5756, 0.7168], ["O", 0.1904, 0.0843, 0.7261], ["O", 0.4572, 0.2022, 0.8501], ["O", 0.8821, 0.8213, 0.7327], ["O", 0.6693, 0.3344, 0.6638], ["Zr", 0.2324, 0.7426, 0.6943], ["O", 0.8639, 0.7135, 0.8426], ["O", 0.8218, 0.1552, 0.9622], ["O", 0.7647, 0.939, 0.8505], ["O", 0.8414, 0.668, 0.6647], ["Zr", 0.1867, 0.6999, 0.7984], ["Sc", 0.7347, 0.0535, 0.8065], ["Zr", 0.6932, 0.2749, 0.7535], ["Zr", 0.9381, 0.1185, 0.8695], ["O", 0.51, 0.0084, 0.9636], ["Zr", 0.7542, 0.5291, 0.8126], ["O", 0.3713, 0.757, 0.9013], ["Zr", 0.6933, 0.704, 0.8645], ["O", 0.4979, 0.5162, 0.9607], ["O", 0.7887, 0.3719, 0.8397], ["Sc", 0.1411, 0.1723, 0.8072], ["O", 0.5112, 0.2558, 0.7294], ["Sc", 0.3448, 0.8714, 0.9353], ["O", 0.5068, 0.0048, 0.6599], ["Sc", 0.3814, 0.344, 0.8702], ["O", 0.3115, 0.1436, 0.7895], ["O", 0.3893, 0.7264, 0.7893], ["Sc", 0.0516, 0.8794, 0.8337], ["O", 0.3468, 0.6712, 0.6636], ["Sc", 0.5708, 0.9094, 0.8777], ["O", 0.8206, 0.2703, 0.7869], ["Zr", 0.4207, 0.0729, 0.8138], ["Zr", 0.2059, 0.5603, 0.8821], ["O", 0.0342, 0.9434, 0.7917], ["O", 0.9657, 0.0352, 0.9093], ["O", 0.9808, 0.5051, 0.9616], ["O", 0.5899, 0.3427, 0.787], ["Sc", 0.5065, 0.333, 0.6877], ["Zr", 0.4763, 0.8704, 0.7551], ["O", 0.6732, 0.3266, 0.963], ["Zr", 0.0941, 0.9088, 0.7496], ["O", 0.4165, 0.9051, 0.7126], ["O", 0.9771, 0.5944, 0.8101], ["Sc", 0.463, 0.638, 0.9322], ["Zr", 0.8885, 0.554, 0.927], ["O", 0.068, 0.7341, 0.72], ["O", 0.3301, 0.1864, 0.6638], ["O", 0.1971, 0.2829, 0.7682], ["O", 0.2775, 0.2005, 0.9011], ["O", 0.3155, 0.1523, 0.9631], ["O", 0.3338, 0.4859, 0.8988], ["Zr", 0.6449, 0.2327, 0.8696], ["O", 0.4648, 0.5335, 0.7675], ["O", 0.3477, 0.6934, 0.9611], ["O", 0.7127, 0.1412, 0.7209], ["O", 0.7979, 0.6108, 0.7701], ["O", 0.1776, 0.3422, 0.6607], ["O", 0.9982, 0.9888, 0.964], ["O", 0.1149, 0.4876, 0.782], ["O", 0.5507, 0.0597, 0.7782], ["Zr", 0.8305, 0.8435, 0.9338], ["O", 0.5012, 0.5012, 0.6619], ["Zr", 0.4593, 0.6029, 0.6978], ["O", 0.3431, 0.3809, 0.7136], ["O", 0.8429, 0.6782, 0.9619], ["Zr", 0.4025, 0.3165, 0.7587], ["O", 0.7576, 0.1253, 0.8906], ["O", 0.0098, 0.504, 0.6656], ["O", 0.1656, 0.3244, 0.9615], ["O", 0.0345, 0.3463, 0.8664], ["Sc", 0.171, 0.4218, 0.7442], ["Zr", 0.6775, 0.1722, 0.9365], ["O", 0.5807, 0.797, 0.7233], ["O", 0.8108, 0.1502, 0.6629], ["O", 0.6675, 0.8234, 0.9625], ["Zr", 0.8482, 0.6364, 0.7088], ["O", 0.2562, 0.8552, 0.7657], ["O", 0.2892, 0.6114, 0.7213], ["O", 0.2076, 0.5834, 0.8362], ["O", 0.6389, 0.6454, 0.8109], ["O", 0.4982, 0.7056, 0.8519], ["Zr", 0.6272, 0.9785, 0.6895], ["O", 0.7406, 0.3584, 0.9074], ["Zr", 0.1671, 0.1652, 0.9377], ["Zr", 0.9813, 0.391, 0.8211], ["O", 0.676, 0.8926, 0.7768], ["O", 0.0895, 0.0672, 0.8493], ["O", 0.6514, 0.8281, 0.6636]]}, "structure_after_r2scan": {"lattice_angstrom": [[9.228, 5.328, 0.0], [-9.228, 5.328, 0.0], [0.0, 0.0, 43.834]], "sites_fractional": [["Si", 0.0024, 0.5021, 0.6275], ["Si", 0.1696, 0.8352, 0.6245], ["Si", 0.0013, 0.003, 0.6258], ["Si", 0.1677, 0.335, 0.6243], ["Si", 0.3359, 0.6671, 0.625], ["Si", 0.3311, 0.1689, 0.6255], ["Si", 0.5, 0.5001, 0.6239], ["Si", 0.6648, 0.8331, 0.6259], ["Si", 0.4999, 0.0024, 0.6234], ["Si", 0.6685, 0.3348, 0.6258], ["Si", 0.8352, 0.6682, 0.6264], ["Si", 0.8291, 0.1629, 0.625], ["C", 0.1679, 0.6661, 0.6114], ["C", 0.3333, 0.0035, 0.6107], ["C", 0.1664, 0.1677, 0.6103], ["C", 0.3344, 0.5015, 0.6103], ["C", 0.4998, 0.834, 0.6105], ["C", 0.5007, 0.3334, 0.6111], ["C", 0.668, 0.668, 0.6116], ["C", 0.8325, 0.9985, 0.6114], ["C", 0.6673, 0.1689, 0.6103], ["C", 0.8358, 0.5018, 0.6121], ["C", 0.001, 0.8351, 0.6119], ["C", 0.9979, 0.3331, 0.6121], ["Si", 0.1665, 0.6659, 0.5681], ["Si", 0.3331, 0.001, 0.5677], ["Si", 0.1666, 0.1665, 0.5677], ["Si", 0.3335, 0.5004, 0.5675], ["Si", 0.4999, 0.8331, 0.5676], ["Si", 0.5, 0.3329, 0.5679], ["Si", 0.6672, 0.6672, 0.5681], ["Si", 0.8331, 0.9995, 0.5681], ["Si", 0.667, 0.1675, 0.5676], ["Si", 0.834, 0.5002, 0.5685], ["Si", 1.0, 0.8337, 0.5683], ["Si", 0.9991, 0.3333, 0.5683], ["C", 0.1667, 0.5, 0.5535], ["C", 0.3333, 0.8333, 0.5535], ["C", 0.1667, 1.0, 0.5535], ["C", 0.3333, 0.3333, 0.5535], ["C", 0.5, 0.6667, 0.5535], ["C", 0.5, 0.1667, 0.5535], ["C", 0.6667, 0.5, 0.5535], ["C", 0.8333, 0.8333, 0.5535], ["C", 0.6667, 1.0, 0.5535], ["C", 0.8333, 0.3333, 0.5535], ["C", 0.0, 0.6667, 0.5535], ["C", 0.0, 0.1667, 0.5535], ["Si", 0.1667, 0.5, 0.5103], ["Si", 0.3333, 0.8333, 0.5103], ["Si", 0.1667, 1.0, 0.5103], ["Si", 0.3333, 0.3333, 0.5103], ["Si", 0.5, 0.6667, 0.5103], ["Si", 0.5, 0.1667, 0.5103], ["Si", 0.6667, 0.5, 0.5103], ["Si", 0.8333, 0.8333, 0.5103], ["Si", 0.6667, 1.0, 0.5103], ["Si", 0.8333, 0.3333, 0.5103], ["Si", 0.0, 0.6667, 0.5103], ["Si", 0.0, 0.1667, 0.5103], ["C", 0.1667, 0.6667, 0.4959], ["C", 0.3333, 0.0, 0.4959], ["C", 0.1667, 0.1667, 0.4959], ["C", 0.3333, 0.5, 0.4959], ["C", 0.5, 0.8333, 0.4959], ["C", 0.5, 0.3333, 0.4959], ["C", 0.6667, 0.6667, 0.4959], ["C", 0.8333, 0.0, 0.4959], ["C", 0.6667, 0.1667, 0.4959], ["C", 0.8333, 0.5, 0.4959], ["C", 0.0, 0.8333, 0.4959], ["C", 0.0, 0.3333, 0.4959], ["Si", 0.1667, 0.6667, 0.4528], ["Si", 0.3333, 0.0, 0.4528], ["Si", 0.1667, 0.1667, 0.4528], ["Si", 0.3333, 0.5, 0.4528], ["Si", 0.5, 0.8333, 0.4528], ["Si", 0.5, 0.3333, 0.4528], ["Si", 0.6667, 0.6667, 0.4528], ["Si", 0.8333, 0.0, 0.4528], ["Si", 0.6667, 0.1667, 0.4528], ["Si", 0.8333, 0.5, 0.4528], ["Si", 0.0, 0.8333, 0.4528], ["Si", 0.0, 0.3333, 0.4528], ["C", 1.0, 0.5, 0.4386], ["C", 0.1667, 0.8333, 0.4386], ["C", 0.0, 0.0, 0.4386], ["C", 0.1667, 0.3333, 0.4386], ["C", 0.3333, 0.6667, 0.4386], ["C", 0.3333, 0.1667, 0.4386], ["C", 0.5, 0.5, 0.4386], ["C", 0.6667, 0.8333, 0.4386], ["C", 0.5, 1.0, 0.4386], ["C", 0.6667, 0.3333, 0.4386], ["C", 0.8333, 0.6667, 0.4386], ["C", 0.8333, 0.1667, 0.4386], ["Si", 1.0, 0.5, 0.3954], ["Si", 0.1667, 0.8333, 0.3954], ["Si", 0.0, 0.0, 0.3954], ["Si", 0.1667, 0.3333, 0.3954], ["Si", 0.3333, 0.6667, 0.3954], ["Si", 0.3333, 0.1667, 0.3954], ["Si", 0.5, 0.5, 0.3954], ["Si", 0.6667, 0.8333, 0.3954], ["Si", 0.5, 1.0, 0.3954], ["Si", 0.6667, 0.3333, 0.3954], ["Si", 0.8333, 0.6667, 0.3954], ["Si", 0.8333, 0.1667, 0.3954], ["C", 0.1667, 0.6667, 0.381], ["C", 0.3333, 0.0, 0.381], ["C", 0.1667, 0.1667, 0.381], ["C", 0.3333, 0.5, 0.381], ["C", 0.5, 0.8333, 0.381], ["C", 0.5, 0.3333, 0.381], ["C", 0.6667, 0.6667, 0.381], ["C", 0.8333, 0.0, 0.381], ["C", 0.6667, 0.1667, 0.381], ["C", 0.8333, 0.5, 0.381], ["C", 0.0, 0.8333, 0.381], ["C", 0.0, 0.3333, 0.381], ["H", 0.1667, 0.6667, 0.3566], ["H", 0.3333, 0.0, 0.3566], ["H", 0.1667, 0.1667, 0.3566], ["H", 0.3333, 0.5, 0.3566], ["H", 0.5, 0.8333, 0.3566], ["H", 0.5, 0.3333, 0.3566], ["H", 0.6667, 0.6667, 0.3566], ["H", 0.8333, 0.0, 0.3566], ["H", 0.6667, 0.1667, 0.3566], ["H", 0.8333, 0.5, 0.3566], ["H", 0.0, 0.8333, 0.3566], ["H", 0.0, 0.3333, 0.3566], ["Si", 0.997, 0.4998, 0.9989], ["Si", 0.1672, 0.8323, 0.9988], ["Si", 0.9981, 0.9952, 0.0018], ["Si", 0.1653, 0.3317, 0.9988], ["Si", 0.3332, 0.6674, 0.9995], ["Si", 0.3309, 0.1637, 0.9999], ["Si", 0.4994, 0.5005, 0.9981], ["Si", 0.6666, 0.8318, 0.0009], ["Si", 0.4997, 0.9993, 0.0019], ["Si", 0.668, 0.3322, 0.9998], ["Si", 0.8334, 0.6654, 0.0008], ["Si", 0.8326, 0.1639, 0.9997], ["C", 0.1657, 0.6652, 0.0134], ["C", 0.3325, 0.9987, 0.0145], ["C", 0.1649, 0.1653, 0.0144], ["C", 0.3322, 0.4994, 0.0131], ["C", 0.4999, 0.8323, 0.0145], ["C", 0.4997, 0.3328, 0.0127], ["C", 0.666, 0.6648, 0.0143], ["C", 0.833, 0.9989, 0.0147], ["C", 0.6671, 0.1659, 0.0146], ["C", 0.8319, 0.499, 0.0145], ["C", 0.0008, 0.8306, 0.0146], ["C", 0.9991, 0.3329, 0.0129], ["Si", 0.1663, 0.6662, 0.0568], ["Si", 0.3328, 0.9996, 0.0574], ["Si", 0.1663, 0.1666, 0.0574], ["Si", 0.3329, 0.4998, 0.0567], ["Si", 0.4998, 0.8328, 0.0576], ["Si", 0.5001, 0.3335, 0.0567], ["Si", 0.6663, 0.6658, 0.0573], ["Si", 0.8332, 0.0, 0.0576], ["Si", 0.6669, 0.1668, 0.0576], ["Si", 0.8329, 0.4998, 0.0574], ["Si", 0.0005, 0.8326, 0.0575], ["Si", 0.9999, 0.3334, 0.0567], ["C", 0.1667, 0.5, 0.0717], ["C", 0.3333, 0.8333, 0.0717], ["C", 0.1667, 1.0, 0.0717], ["C", 0.3333, 0.3333, 0.0717], ["C", 0.5, 0.6667, 0.0717], ["C", 0.5, 0.1667, 0.0717], ["C", 0.6667, 0.5, 0.0717], ["C", 0.8333, 0.8333, 0.0717], ["C", 0.6667, 1.0, 0.0717], ["C", 0.8333, 0.3333, 0.0717], ["C", 0.0, 0.6667, 0.0717], ["C", 0.0, 0.1667, 0.0717], ["Si", 0.1667, 0.5, 0.1149], ["Si", 0.3333, 0.8333, 0.1149], ["Si", 0.1667, 1.0, 0.1149], ["Si", 0.3333, 0.3333, 0.1149], ["Si", 0.5, 0.6667, 0.1149], ["Si", 0.5, 0.1667, 0.1149], ["Si", 0.6667, 0.5, 0.1149], ["Si", 0.8333, 0.8333, 0.1149], ["Si", 0.6667, 1.0, 0.1149], ["Si", 0.8333, 0.3333, 0.1149], ["Si", 0.0, 0.6667, 0.1149], ["Si", 0.0, 0.1667, 0.1149], ["C", 0.1667, 0.6667, 0.1293], ["C", 0.3333, 0.0, 0.1293], ["C", 0.1667, 0.1667, 0.1293], ["C", 0.3333, 0.5, 0.1293], ["C", 0.5, 0.8333, 0.1293], ["C", 0.5, 0.3333, 0.1293], ["C", 0.6667, 0.6667, 0.1293], ["C", 0.8333, 0.0, 0.1293], ["C", 0.6667, 0.1667, 0.1293], ["C", 0.8333, 0.5, 0.1293], ["C", 0.0, 0.8333, 0.1293], ["C", 0.0, 0.3333, 0.1293], ["Si", 0.1667, 0.6667, 0.1723], ["Si", 0.3333, 0.0, 0.1723], ["Si", 0.1667, 0.1667, 0.1723], ["Si", 0.3333, 0.5, 0.1723], ["Si", 0.5, 0.8333, 0.1723], ["Si", 0.5, 0.3333, 0.1723], ["Si", 0.6667, 0.6667, 0.1723], ["Si", 0.8333, 0.0, 0.1723], ["Si", 0.6667, 0.1667, 0.1723], ["Si", 0.8333, 0.5, 0.1723], ["Si", 0.0, 0.8333, 0.1723], ["Si", 0.0, 0.3333, 0.1723], ["C", 1.0, 0.5, 0.1866], ["C", 0.1667, 0.8333, 0.1866], ["C", 0.0, 0.0, 0.1866], ["C", 0.1667, 0.3333, 0.1866], ["C", 0.3333, 0.6667, 0.1866], ["C", 0.3333, 0.1667, 0.1866], ["C", 0.5, 0.5, 0.1866], ["C", 0.6667, 0.8333, 0.1866], ["C", 0.5, 1.0, 0.1866], ["C", 0.6667, 0.3333, 0.1866], ["C", 0.8333, 0.6667, 0.1866], ["C", 0.8333, 0.1667, 0.1866], ["Si", 1.0, 0.5, 0.2298], ["Si", 0.1667, 0.8333, 0.2298], ["Si", 0.0, 0.0, 0.2298], ["Si", 0.1667, 0.3333, 0.2298], ["Si", 0.3333, 0.6667, 0.2298], ["Si", 0.3333, 0.1667, 0.2298], ["Si", 0.5, 0.5, 0.2298], ["Si", 0.6667, 0.8333, 0.2298], ["Si", 0.5, 1.0, 0.2298], ["Si", 0.6667, 0.3333, 0.2298], ["Si", 0.8333, 0.6667, 0.2298], ["Si", 0.8333, 0.1667, 0.2298], ["C", 0.1667, 0.6667, 0.2441], ["C", 0.3333, 0.0, 0.2441], ["C", 0.1667, 0.1667, 0.2441], ["C", 0.3333, 0.5, 0.2441], ["C", 0.5, 0.8333, 0.2441], ["C", 0.5, 0.3333, 0.2441], ["C", 0.6667, 0.6667, 0.2441], ["C", 0.8333, 0.0, 0.2441], ["C", 0.6667, 0.1667, 0.2441], ["C", 0.8333, 0.5, 0.2441], ["C", 0.0, 0.8333, 0.2441], ["C", 0.0, 0.3333, 0.2441], ["H", 0.1667, 0.6667, 0.2686], ["H", 0.3333, 0.0, 0.2686], ["H", 0.1667, 0.1667, 0.2686], ["H", 0.3333, 0.5, 0.2686], ["H", 0.5, 0.8333, 0.2686], ["H", 0.5, 0.3333, 0.2686], ["H", 0.6667, 0.6667, 0.2686], ["H", 0.8333, 0.0, 0.2686], ["H", 0.6667, 0.1667, 0.2686], ["H", 0.8333, 0.5, 0.2686], ["H", 0.0, 0.8333, 0.2686], ["H", 0.0, 0.3333, 0.2686], ["Zr", 0.6649, 0.6733, 0.7599], ["O", 0.0115, 0.0219, 0.6631], ["O", 0.9204, 0.1458, 0.8188], ["O", 0.1847, 0.8333, 0.6613], ["O", 0.4887, 0.0161, 0.9048], ["Sc", 0.885, 0.3153, 0.6926], ["O", 0.6186, 0.758, 0.9065], ["O", 0.1777, 0.8353, 0.9615], ["O", 0.5647, 0.4618, 0.8567], ["Zr", 0.1402, 0.1819, 0.6911], ["O", 0.0196, 0.559, 0.9016], ["O", 0.2249, 0.8613, 0.8264], ["O", 0.0297, 0.2743, 0.714], ["O", 0.568, 0.019, 0.8382], ["Zr", 0.4079, 0.5493, 0.815], ["O", 0.8003, 0.6651, 0.9056], ["O", 0.8268, 0.431, 0.721], ["O", 0.2781, 0.3369, 0.8271], ["O", 0.6224, 0.5576, 0.7151], ["O", 0.1812, 0.07, 0.726], ["O", 0.4347, 0.1699, 0.8504], ["O", 0.8671, 0.7837, 0.7381], ["O", 0.6673, 0.336, 0.6636], ["Zr", 0.2217, 0.7303, 0.6934], ["O", 0.8409, 0.6798, 0.8438], ["O", 0.8193, 0.1529, 0.9621], ["O", 0.7452, 0.8984, 0.8538], ["O", 0.8388, 0.6697, 0.6638], ["Zr", 0.1666, 0.6731, 0.8005], ["Sc", 0.7056, 0.0276, 0.8029], ["Zr", 0.6866, 0.2816, 0.7528], ["Zr", 0.9154, 0.0859, 0.8697], ["O", 0.5017, 0.0006, 0.9638], ["Zr", 0.7273, 0.4947, 0.8152], ["O", 0.3419, 0.7224, 0.9012], ["Zr", 0.6756, 0.6769, 0.8668], ["O", 0.4979, 0.5125, 0.961], ["O", 0.7642, 0.3405, 0.8403], ["Sc", 0.1053, 0.1359, 0.8062], ["O", 0.5032, 0.2459, 0.729], ["Sc", 0.335, 0.8514, 0.9358], ["O", 0.5052, 0.0065, 0.6604], ["Sc", 0.3529, 0.3058, 0.8682], ["O", 0.2668, 0.0862, 0.785], ["O", 0.3636, 0.688, 0.7907], ["Sc", 0.0291, 0.8493, 0.8339], ["O", 0.3424, 0.6638, 0.6635], ["Sc", 0.5451, 0.8713, 0.8776], ["O", 0.7948, 0.2469, 0.7865], ["Zr", 0.4095, 0.06, 0.8111], ["Zr", 0.1701, 0.5239, 0.8832], ["O", 0.0008, 0.9077, 0.7925], ["O", 0.9503, 0.011, 0.9093], ["O", 0.9807, 0.503, 0.962], ["O", 0.5385, 0.2802, 0.7904], ["Sc", 0.504, 0.3289, 0.6875], ["Zr", 0.451, 0.8286, 0.7549], ["O", 0.6824, 0.3279, 0.9621], ["Zr", 0.0935, 0.8965, 0.7516], ["O", 0.4099, 0.8883, 0.7126], ["O", 0.9521, 0.5681, 0.8096], ["Sc", 0.4311, 0.6023, 0.931], ["Zr", 0.8561, 0.5204, 0.9296], ["O", 0.0612, 0.732, 0.7181], ["O", 0.3271, 0.1828, 0.6635], ["O", 0.1683, 0.2485, 0.7675], ["O", 0.2595, 0.1692, 0.9007], ["O", 0.3138, 0.153, 0.9629], ["O", 0.3037, 0.4491, 0.8985], ["Zr", 0.6191, 0.1932, 0.8699], ["O", 0.434, 0.4939, 0.7674], ["O", 0.3439, 0.6844, 0.9616], ["O", 0.7106, 0.1457, 0.7202], ["O", 0.7371, 0.5211, 0.769], ["O", 0.1744, 0.3386, 0.6611], ["O", 0.992, 0.9816, 0.9641], ["O", 0.0902, 0.457, 0.7828], ["O", 0.5284, 0.0228, 0.7773], ["Zr", 0.8157, 0.825, 0.9349], ["O", 0.4963, 0.4955, 0.6615], ["Zr", 0.4449, 0.587, 0.6972], ["O", 0.334, 0.366, 0.7133], ["O", 0.8374, 0.6698, 0.9627], ["Zr", 0.3712, 0.2762, 0.7582], ["O", 0.7375, 0.0945, 0.8914], ["O", 0.0096, 0.5048, 0.6658], ["O", 0.165, 0.3208, 0.9612], ["O", 0.0095, 0.3119, 0.8662], ["Sc", 0.1666, 0.4083, 0.7462], ["Zr", 0.6671, 0.1509, 0.9362], ["O", 0.5685, 0.7716, 0.7233], ["O", 0.8081, 0.1475, 0.6628], ["O", 0.6725, 0.8296, 0.9635], ["Zr", 0.8427, 0.6239, 0.7069], ["O", 0.2331, 0.8166, 0.765], ["O", 0.2801, 0.6012, 0.7225], ["O", 0.1767, 0.5541, 0.838], ["O", 0.6264, 0.6223, 0.8077], ["O", 0.4803, 0.6767, 0.852], ["Zr", 0.6199, 0.9748, 0.6901], ["O", 0.7118, 0.3255, 0.9065], ["Zr", 0.1591, 0.1541, 0.938], ["Zr", 0.9558, 0.3615, 0.8211], ["O", 0.6482, 0.8551, 0.7765], ["O", 0.0707, 0.0417, 0.8487], ["O", 0.6505, 0.8331, 0.6635]]}, "definitions": "The barrier for holes is the channel's valence edge less the insulator's, and that for electrons is the insulator's conduction edge less the channel's. By our own rule, the glass's valence edge passes over one filled level for every 20 anions, which in oxides usually puts it 0.2 to 0.7 eV under the highest, and with nitrogen can put it further. Its conduction edge passes over up to as many empty levels that are spread over fewer than ten atoms.", "run_times": ["r²SCAN and HSE06 on the channel's crystal (8 atoms): 8 s on 16 vCPUs (Intel Xeon).", "melt, quench and vibrations of the glass with PET-MAD, 6 runs (97 atoms): 780 to 2,124 s each on 4 vCPUs (AMD EPYC, Intel Xeon).", "r²SCAN relaxation of the glass in the DFT code, 6 runs (97 atoms): 97 to 454 s each on 16 vCPUs (Intel Xeon).", "levels of the glass in the DFT code, once with HSE06 and twice with dielectric-dependent PBE0, 6 runs (97 atoms): 196 to 343 s each on 16 vCPUs (AMD EPYC, Intel Xeon).", "melt and quench of the insulator on the channel with PET-MAD, 10 runs (274 atoms): 585 to 1,461 s each on 16 vCPUs (AMD EPYC, Intel Xeon).", "r²SCAN relaxation of the stack in the DFT code, 10 runs (370 atoms): 207 to 646 s each on 16 vCPUs (AMD EPYC, Intel Xeon)."]}